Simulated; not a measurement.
{"formula": "LiTiS2", "space_group": "P-3m1", "property": "orbital make-up of the electronic states", "method": {"name": "r²SCAN, with Löwdin's projections of the states", "program": "our DFT code", "known_error": "In our tests on 61 crystals, our DFT code and VASP agreed within 0.05 eV on a centre and 1 point on a share nine times in ten, but another choice of orbitals often changes a share by 10 to 60% of itself, and typically moves a centre by 0.1 eV, or by 0.3 for an early metal's d and 0.7 for a metal's p."}, "notes": ["Our DFT code projects the states on free atoms' orbitals, made orthogonal by Löwdin's method, and our own script averages over energy, so counts and shares are approximate.", "A shell's centre is the mean energy of the middle 80% of its filled states, over all its element's atoms, and its marks are the means around their 10% and 90% points. Its count includes its share of the bonds, so a formally empty shell has one too.", "Energies are from the Fermi level, and states are counted down to −17 eV. A shell may have gaps between its marks, so its centre is a mean and needn't be a level. Weight in a distant band can pull a mark far out, and the centre too.", "Densities of states are of both spins, and are converged to about 5%, except beside narrow peaks and in dips. Those at the Fermi level are averaged over about 0.1 eV, so beside a steep edge they take in its tail.", "The rest of the states lies in shells that aren't named, such as most elements' outer s, or in no orbital, as between the atoms. Most metals' empty p shells aren't projected on, so their neighbours' counts and shares take in part of that weight.", "The remaining notes are on the crystal's structure and ground state.", "Without a U, r²SCAN can turn an insulating sulfide or selenide with moments into a metal, as r²SCAN did GaV₄S₈ in our tests, though most such metals had no gap in HSE06 either.", "r²SCAN can give a metal moments that are too large, or that the real one lacks, and can choose the wrong order."], "caution": "The crystal's structure or ground state is in some doubt; see the notes after the results.", "structure": {"cell": {"a": 3.479, "c": 6.158}, "sites": [["Li", "1a", 0, 0, 0], ["Ti", "1b", 0, 0, 0.5], ["S", "2d", "1/3", "2/3", 0.2647]], "relaxed_in": "r²SCAN", "starting_structure": "a measured one from the Crystallography Open Database"}, "values": {"filled_shells": {"Ti 3d": {"electrons_per_atom": 2.7, "centre_eV": -3.16, "lower_mark_eV": null, "upper_mark_eV": -0.3}, "S 3p": {"electrons_per_atom": 4.9, "centre_eV": -4.17, "lower_mark_eV": -5.8, "upper_mark_eV": -2.6}}, "states_at_the_fermi_level_per_eV_per_atom": 0.31, "mean_states_per_eV_per_atom_in_ranges_from_the_fermi_level": {"−1.5 to 0 eV": 0.17, "−0.3 to 0 eV": 0.33, "0 to 0.3 eV": 0.42, "0 to 1.5 eV": 0.59}, "shares_at_the_fermi_level_percent": {"Ti 3d": 81, "S 3p": 14, "the rest": 5}, "states_at_the_fermi_level_per_eV_per_atom_of_its_element": {"Ti 3d": 1.02, "S 3p": 0.086}}, "ground_state": {"method": "r²SCAN", "program": "our DFT code", "energy_above_hull_meV_per_atom": 0, "magnetic_order": "ferromagnetic", "kind_of_order_is_decided_in_this_method": false}, "notes_on_the_results": {"notes": ["Part of Ti 3d lies far down, among the s bands, which pull its lower mark down to −7.9 eV, so that isn't given as a value.", "Within 1.5 eV of the Fermi level the density of states, per eV and atom and averaged over about 0.1 eV, is highest (0.94) at +0.95 eV. It stays above half of that from +0.23 to +1.13 eV. Unaveraged, it is under 0.002, as in a gap or a very light band, from about −1.43 to −1.18 eV.", "The remaining notes are on the crystal's structure and ground state.", "The magnetic order is undecided, since the lowest states are too close to rank with confidence."]}, "run_times": {"this_property": ["Our DFT code, r²SCAN single point with density of states (4 atoms, 864 k-points, 5,324-point k-mesh for the density of states, spin-polarised): 14 s on 16 vCPUs (AMD EPYC)."]}}